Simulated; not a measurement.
{"series": "Ions by the loss of dmap from M(OH)(dmap), in the gas", "what_changes": "the central atom, M", "about": "These values are gathered from the members' own records, and the series may have further members that aren't given here. A pair of members is compared in the methods that have both. The methods disagree on it if two put it in opposite orders, each by more than any stated margin, and it's otherwise too close to tell if one is within that margin. Signs are counted likewise. A percentage is null where the mean size is within the margin. Agreement between methods doesn't show that they're right.", "quantities": [{"quantity": "the threshold at 0 K of dissociative attachment, with the electron on what is lost, in eV", "methods_and_checks": ["A threshold is the least energy that an electron has to bring for the parts at rest, with no barrier or resonance calculated, and a negative one means that the step gives out energy. Single points in PySCF, in a triple-zeta basis with diffuse functions (quadruple zeta for CCSD(T)), on ωB97X-D3(BJ) structures, with a shared spin–orbit shift and, unless the value is vertical, zero-point energy. A member may never have been made. Each ion has the lowest form that any start reached. Other isomers weren't searched for, and may lie lower. Thresholds of attachment aren't checked against measurements."], "members": [{"member": "e⁻ + Mg(OH)(dmap) → Mg(OH) + dmap⁻", "ωB97M-V": 3.11, "PBE0-D3(BJ)": 2.93, "r²SCAN-D4": 2.87, "B2GP-PLYP-D3(BJ)": 3.11}, {"member": "e⁻ + Ni(OH)(dmap) → Ni(OH) + dmap⁻", "note": "In the reference determinant of B2GP-PLYP-D3(BJ), Ni(OH) is a mixture of spins (⟨S²⟩ is 1.60, against 0.75 for a pure doublet), which makes B2GP-PLYP-D3(BJ) less sure. In B2GP-PLYP-D3(BJ), Ni(OH) slid away from the electronic state that it started in.", "ωB97M-V": 2.64, "PBE0-D3(BJ)": 2.7, "r²SCAN-D4": 2.9, "B2GP-PLYP-D3(BJ)": 3.16}, {"member": "e⁻ + Pd(OH)(dmap) → Pd(OH) + dmap⁻", "ωB97M-V": 1.17, "PBE0-D3(BJ)": 1.31, "r²SCAN-D4": 1.59, "B2GP-PLYP-D3(BJ)": 1.47}, {"member": "e⁻ + Pt(OH)(dmap) → Pt(OH) + dmap⁻", "ωB97M-V": 2.26, "PBE0-D3(BJ)": 2.32, "r²SCAN-D4": 2.4, "B2GP-PLYP-D3(BJ)": 2.5}, {"member": "e⁻ + Cu(OH)(dmap) → Cu(OH) + dmap⁻", "ωB97M-V": 1.46, "PBE0-D3(BJ)": 1.61, "r²SCAN-D4": 1.82, "B2GP-PLYP-D3(BJ)": 1.0}, {"member": "e⁻ + Zn(OH)(dmap) → Zn(OH) + dmap⁻", "ωB97M-V": 2.44, "PBE0-D3(BJ)": 2.35, "r²SCAN-D4": 2.32, "B2GP-PLYP-D3(BJ)": 2.5}, {"member": "e⁻ + Ge(OH)(dmap) → Ge(OH) + dmap⁻", "ωB97M-V": 2.65, "PBE0-D3(BJ)": 2.61, "r²SCAN-D4": 2.57, "B2GP-PLYP-D3(BJ)": 2.77}, {"member": "e⁻ + Sn(OH)(dmap) → Sn(OH) + dmap⁻", "ωB97M-V": 2.38, "PBE0-D3(BJ)": 2.32, "r²SCAN-D4": 2.3, "B2GP-PLYP-D3(BJ)": 2.49}], "agreement": {"margin": 0.05, "all methods": {"on_each_member's_sign": {"agree": 8, "disagree": 0}, "on_each_pair's_order": {"agree": 22, "disagree": 3, "too_close_to_tell": 3}}, "PBE0-D3(BJ) against ωB97M-V": {"on_each_member's_sign": {"agree": 8, "disagree": 0}, "on_each_pair's_order": {"agree": 24, "disagree": 0, "too_close_to_tell": 4}, "mean_difference": 0.005, "mean_absolute_difference_as_percent_of_the_mean_size": 4.3, "mean_absolute_difference_in_changes_between_members_as_percent_of_their_mean_size": 18.9}, "r²SCAN-D4 against ωB97M-V": {"on_each_member's_sign": {"agree": 8, "disagree": 0}, "on_each_pair's_order": {"agree": 23, "disagree": 2, "too_close_to_tell": 3}, "mean_difference": 0.0825, "mean_absolute_difference_as_percent_of_the_mean_size": 9.4, "mean_absolute_difference_in_changes_between_members_as_percent_of_their_mean_size": 39.8}, "B2GP-PLYP-D3(BJ) against ωB97M-V": {"on_each_member's_sign": {"agree": 8, "disagree": 0}, "on_each_pair's_order": {"agree": 22, "disagree": 1, "too_close_to_tell": 5}, "mean_difference": 0.111, "mean_absolute_difference_as_percent_of_the_mean_size": 10.0, "mean_absolute_difference_in_changes_between_members_as_percent_of_their_mean_size": 43.0}}}, {"quantity": "the threshold at 0 K of dissociative ionisation, in eV", "methods_and_checks": ["A threshold is the least energy that an electron has to bring for the parts at rest, with no barrier or resonance calculated, and a negative one means that the step gives out energy. Single points in PySCF, in a triple-zeta basis with diffuse functions (quadruple zeta for CCSD(T)), on ωB97X-D3(BJ) structures, with a shared spin–orbit shift and, unless the value is vertical, zero-point energy. A member may never have been made. Each ion has the lowest form that any start reached. Other isomers weren't searched for, and may lie lower. The check that follows covers only the members that are marked as within it. On 16 measured thresholds of dissociative ionisation (of halomethanes, three hydrides and three carbonyls), ωB97M-V is off by a mean of 0.25 eV (2.1%), which passes the limit of 3% that was set beforehand, as do its trends."], "members": [{"member": "e⁻ + Mg(OH)(dmap) → Mg(OH)⁺ + dmap + 2 e⁻", "ωB97M-V": 12.24, "PBE0-D3(BJ)": 12.1, "r²SCAN-D4": 11.91, "B2GP-PLYP-D3(BJ)": 12.46}, {"member": "e⁻ + Ni(OH)(dmap) → Ni(OH)⁺ + dmap + 2 e⁻", "ωB97M-V": 12.8, "PBE0-D3(BJ)": 12.63, "r²SCAN-D4": 12.77, "B2GP-PLYP-D3(BJ)": 13.11}, {"member": "e⁻ + Pd(OH)(dmap) → Pd(OH)⁺ + dmap + 2 e⁻", "note": "The double hybrid lies 0.62 eV outside the other functionals' range for this value. Either side may be wrong, as where one determinant describes a species badly.", "ωB97M-V": 11.92, "PBE0-D3(BJ)": 11.78, "r²SCAN-D4": 11.9, "B2GP-PLYP-D3(BJ)": 12.54}, {"member": "e⁻ + Pt(OH)(dmap) → Pt(OH)⁺ + dmap + 2 e⁻", "ωB97M-V": 13.13, "PBE0-D3(BJ)": 13.1, "r²SCAN-D4": 13.27, "B2GP-PLYP-D3(BJ)": 13.66}, {"member": "e⁻ + Cu(OH)(dmap) → Cu(OH)⁺ + dmap + 2 e⁻", "ωB97M-V": 12.47, "PBE0-D3(BJ)": 12.37, "r²SCAN-D4": 12.51, "B2GP-PLYP-D3(BJ)": 12.33}, {"member": "e⁻ + Zn(OH)(dmap) → Zn(OH)⁺ + dmap + 2 e⁻", "ωB97M-V": 12.88, "PBE0-D3(BJ)": 12.7, "r²SCAN-D4": 12.75, "B2GP-PLYP-D3(BJ)": 13.04}, {"member": "e⁻ + Ge(OH)(dmap) → Ge(OH)⁺ + dmap + 2 e⁻", "ωB97M-V": 11.22, "PBE0-D3(BJ)": 11.15, "r²SCAN-D4": 11.11, "B2GP-PLYP-D3(BJ)": 11.47}, {"member": "e⁻ + Sn(OH)(dmap) → Sn(OH)⁺ + dmap + 2 e⁻", "ωB97M-V": 10.86, "PBE0-D3(BJ)": 10.69, "r²SCAN-D4": 10.66, "B2GP-PLYP-D3(BJ)": 11.04}], "agreement": {"margin": 0.05, "all methods": {"on_each_member's_sign": {"agree": 8, "disagree": 0}, "on_each_pair's_order": {"agree": 24, "disagree": 4}}, "PBE0-D3(BJ) against ωB97M-V": {"on_each_member's_sign": {"agree": 8, "disagree": 0}, "on_each_pair's_order": {"agree": 28, "disagree": 0}, "mean_difference": -0.125, "mean_absolute_difference_as_percent_of_the_mean_size": 1.0, "mean_absolute_difference_in_changes_between_members_as_percent_of_their_mean_size": 6.5}, "r²SCAN-D4 against ωB97M-V": {"on_each_member's_sign": {"agree": 8, "disagree": 0}, "on_each_pair's_order": {"agree": 26, "disagree": 0, "too_close_to_tell": 2}, "mean_difference": -0.08, "mean_absolute_difference_as_percent_of_the_mean_size": 1.0, "mean_absolute_difference_in_changes_between_members_as_percent_of_their_mean_size": 18.1}, "B2GP-PLYP-D3(BJ) against ωB97M-V": {"on_each_member's_sign": {"agree": 8, "disagree": 0}, "on_each_pair's_order": {"agree": 24, "disagree": 4}, "mean_difference": 0.266, "mean_absolute_difference_as_percent_of_the_mean_size": 2.5, "mean_absolute_difference_in_changes_between_members_as_percent_of_their_mean_size": 28.0}}}, {"quantity": "the threshold at 0 K of dissociative attachment, with the electron on what remains, in eV", "methods_and_checks": ["A threshold is the least energy that an electron has to bring for the parts at rest, with no barrier or resonance calculated, and a negative one means that the step gives out energy. Single points in PySCF, in a triple-zeta basis with diffuse functions (quadruple zeta for CCSD(T)), on ωB97X-D3(BJ) structures, with a shared spin–orbit shift and, unless the value is vertical, zero-point energy. A member may never have been made. Each ion has the lowest form that any start reached. Other isomers weren't searched for, and may lie lower. Thresholds of attachment aren't checked against measurements."], "members": [{"member": "e⁻ + Mg(OH)(dmap) → Mg(OH)⁻ + dmap", "ωB97M-V": 3.72, "PBE0-D3(BJ)": 3.45, "r²SCAN-D4": 3.43, "B2GP-PLYP-D3(BJ)": 3.95}, {"member": "e⁻ + Ni(OH)(dmap) → Ni(OH)⁻ + dmap", "note": "The methods disagree on the spin of Ni(OH)⁻: the singlet is lower in B2GP-PLYP-D3(BJ), by up to 0.42 eV. The relaxed Ni(OH)⁻ is taken as the triplet in every method.", "ωB97M-V": 3.46, "PBE0-D3(BJ)": 3.24, "r²SCAN-D4": 3.29, "B2GP-PLYP-D3(BJ)": 3.88}, {"member": "e⁻ + Pd(OH)(dmap) → Pd(OH)⁻ + dmap", "ωB97M-V": 1.78, "PBE0-D3(BJ)": 1.7, "r²SCAN-D4": 1.73, "B2GP-PLYP-D3(BJ)": 1.82}, {"member": "e⁻ + Pt(OH)(dmap) → Pt(OH)⁻ + dmap", "ωB97M-V": 2.36, "PBE0-D3(BJ)": 2.21, "r²SCAN-D4": 2.21, "B2GP-PLYP-D3(BJ)": 2.48}, {"member": "e⁻ + Cu(OH)(dmap) → Cu(OH)⁻ + dmap", "ωB97M-V": 2.37, "PBE0-D3(BJ)": 2.22, "r²SCAN-D4": 2.22, "B2GP-PLYP-D3(BJ)": 1.95}, {"member": "e⁻ + Zn(OH)(dmap) → Zn(OH)⁻ + dmap", "ωB97M-V": 2.67, "PBE0-D3(BJ)": 2.5, "r²SCAN-D4": 2.42, "B2GP-PLYP-D3(BJ)": 2.88}, {"member": "e⁻ + Ge(OH)(dmap) → Ge(OH)⁻ + dmap", "ωB97M-V": 3.91, "PBE0-D3(BJ)": 3.57, "r²SCAN-D4": 3.4, "B2GP-PLYP-D3(BJ)": 4.11}, {"member": "e⁻ + Sn(OH)(dmap) → Sn(OH)⁻ + dmap", "ωB97M-V": 3.39, "PBE0-D3(BJ)": 3.04, "r²SCAN-D4": 2.9, "B2GP-PLYP-D3(BJ)": 3.59}], "agreement": {"margin": 0.05, "all methods": {"on_each_member's_sign": {"agree": 8, "disagree": 0}, "on_each_pair's_order": {"agree": 26, "disagree": 0, "too_close_to_tell": 2}}, "PBE0-D3(BJ) against ωB97M-V": {"on_each_member's_sign": {"agree": 8, "disagree": 0}, "on_each_pair's_order": {"agree": 27, "disagree": 0, "too_close_to_tell": 1}, "mean_difference": -0.216, "mean_absolute_difference_as_percent_of_the_mean_size": 7.3, "mean_absolute_difference_in_changes_between_members_as_percent_of_their_mean_size": 12.6}, "r²SCAN-D4 against ωB97M-V": {"on_each_member's_sign": {"agree": 8, "disagree": 0}, "on_each_pair's_order": {"agree": 26, "disagree": 0, "too_close_to_tell": 2}, "mean_difference": -0.258, "mean_absolute_difference_as_percent_of_the_mean_size": 8.7, "mean_absolute_difference_in_changes_between_members_as_percent_of_their_mean_size": 21.1}, "B2GP-PLYP-D3(BJ) against ωB97M-V": {"on_each_member's_sign": {"agree": 8, "disagree": 0}, "on_each_pair's_order": {"agree": 27, "disagree": 0, "too_close_to_tell": 1}, "mean_difference": 0.125, "mean_absolute_difference_as_percent_of_the_mean_size": 7.8, "mean_absolute_difference_in_changes_between_members_as_percent_of_their_mean_size": 27.6}}}]}